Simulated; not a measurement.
{"formula": "C14H10Br2HgN4S2", "space_group": "C2/c", "property": "spin–orbit splittings at the band edges", "method": {"name": "r²SCAN with spin–orbit coupling", "program": "dft", "known_error": "In our tests on 11 semiconductors with no atom heavier than tellurium, r²SCAN's split-off energies were typically 5% under the measured ones (in Carrier and Wei, arXiv:cond-mat/0403409), while its gaps are usually too narrow, and its spin splittings have had only one test against measurement (Sakano et al., arXiv:1205.3005)."}, "notes": ["The bands, and so the gap, were made self-consistent with spin–orbit coupling, with no atom moved.", "The crystal has an inversion, which with time reversal keeps every level twofold, so no band's spins are split.", "Coordinates of k are in the reciprocal axes of the conventional cell.", "The remaining notes are on the crystal's structure and ground state.", "The gap in r²SCAN+rVV10 is typically 20 to 30% too narrow, by our tests."], "values": {"r²SCAN_gap_without_the_coupling_eV": 2.95, "r²SCAN_gap_with_the_coupling_eV": 2.94, "valence_top_at": "zone-boundary point k = (1, 0, 0)", "conduction_bottom_at": "Γ", "valence_spin_splitting_meV": 0, "valence_spin_splitting_coefficient_α_eV_Å": 0, "conduction_spin_splitting_meV": 0, "conduction_spin_splitting_coefficient_α_eV_Å": 0}, "structure": {"cell": {"a": 16.165, "b": 12.366, "c": 9.738, "beta": 117.42}, "sites": [["Hg", "4e", 0, 0.2438, 0.25], ["C", "8f", 0.031, 0.0943, 0.827], ["C", "8f", 0.0598, 0.1957, 0.8986], ["C", "8f", 0.1035, 0.4842, 0.2308], ["C", "8f", 0.1473, 0.3387, 0.1338], ["C", "8f", 0.1556, 0.4457, 0.6906], ["C", "8f", 0.2043, 0.4022, 0.095], ["C", "8f", 0.207, 0.4872, 0.6212], ["N", "8f", 0.0303, 0.2888, 0.8252], ["N", "8f", 0.0976, 0.3782, 0.2003], ["H", "8f", 0.0569, 0.0197, 0.8915], ["H", "8f", 0.0659, 0.4855, 0.7903], ["H", "8f", 0.1552, 0.3601, 0.7129], ["H", "8f", 0.2435, 0.3654, 0.0421], ["H", "8f", 0.2485, 0.4345, 0.5881], ["S", "8f", 0.1387, 0.1972, 0.0979], ["Br", "8f", 0.1307, 0.1789, 0.5072]], "relaxed_in": "r²SCAN+rVV10", "starting_structure": "a measured one from the Crystallography Open Database"}, "ground_state": {"method": "r²SCAN+rVV10", "program": "dft", "energy_above_hull_meV_per_atom": 319, "magnetic_order": "none"}, "notes_on_the_results": {"notes": ["Without the coupling, neither edge is a threefold level that lies clear of the other bands, so no split-off energy is given."]}, "run_times": {"this_property": ["r²SCAN single point, 2 runs (66 atoms): 10 s (12 k-points) and 20 s (48 k-points) on 16 vCPUs (AMD EPYC).", "r²SCAN single point with band energies, 3 runs (66 atoms, 12 k-points): from 13 s (bands at 9 k-points) to 38 s (bands at 58 k-points) on 16 vCPUs (AMD EPYC), summing to 72 s.", "r²SCAN+SOC single point with band energies (66 atoms, 12 k-points, with a search for the band edges over many further k-points): 33 s on 16 vCPUs (AMD EPYC).", "Together these used 36 vCPU-minutes."]}}